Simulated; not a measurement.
{"formula": "Ba5In4Te4S7", "space_group": "Imm2", "property": "an insulator's optical gap, which is its quasiparticle gap less the exciton's binding", "method": {"name": "G₀W₀ with the Wannier–Mott model, starting from the crystal as relaxed in r²SCAN+rVV10", "program": "dft", "as_run": ["Optical gap by G₀W₀, with the Wannier–Mott model in place of the Bethe–Salpeter equation, in the DFT code, from r²SCAN's states on its structure from r²SCAN+rVV10. Spin–orbit coupling, phonons and the ions' screening are left out."], "by_quantity": ["optical gap: G₀W₀ and the Wannier–Mott model, for the lowest exciton, which may be dark or indirect; with the binding by the Wannier–Mott model"], "in_general": "The lowest singlet exciton's binding energy is taken off G₀W₀'s gap from r²SCAN, which copper can make 1 eV too low. Spin–orbit coupling, phonons and the ions' screening are left out. The result missed 45 measured optical gaps above 3 eV by 0.4 eV on average, against HSE06's 0.8. It was 0.3 eV too high in d⁰ and f⁰ oxides under 5 eV, probably partly because our basis is incomplete, and averaged 0.3 too low above 5 eV. The DFT code calculates the quasiparticle levels and solves the equation. Our own scripts extrapolate both in k-points and basis, subtract the binding from the gap, and use the Wannier–Mott formula for an exciton that is too wide.", "caveats": ["No parameter was fitted to measurement, but r²SCAN is G₀W₀'s usual start here because it came nearest to measured gaps in tests, which may have included this crystal."]}, "notes": ["Optical gap by G₀W₀, with the Wannier–Mott model in place of the Bethe–Salpeter equation, in the DFT code, from r²SCAN's states on its structure from r²SCAN+rVV10. Spin–orbit coupling, phonons and the ions' screening are left out."], "structure": {"cell": {"a": 4.391, "b": 39.104, "c": 7.361}, "sites": [["Ba", "2a", 0, 0, 0], ["Ba", "4d", 0, 0.1134, 0.1506], ["Ba", "4d", 0, 0.1846, 0.6505], ["In", "4d", 0, 0.302, 0.6298], ["In", "4d", 0, 0.4458, 0.0092], ["Te", "4d", 0, 0.0893, 0.6524], ["Te", "4d", 0, 0.2407, 0.0633], ["S", "2b", 0, 0.5, 0.1831], ["S", "4d", 0, 0.3418, 0.8835], ["S", "4d", 0, 0.3474, 0.3977], ["S", "4d", 0, 0.4476, 0.6744]], "relaxed_in": "r²SCAN+rVV10", "starting_structure": "a measured one from the Crystallography Open Database"}, "values": {"optical_gap_by_G₀W₀_and_the_Wannier–Mott_model_in_eV": "2.5 (with the binding by the Wannier–Mott model)", "energy_of_the_lowest_direct_exciton_by_G₀W₀_and_the_Wannier–Mott_model_in_eV": 2.51, "excess_of_the_least_direct_gap_over_the_band_gap_by_G₀W₀_before_the_exciton_in_eV": 0, "binding_energy_of_the_exciton_that_the_optical_gap_counts_in_eV": "0.07 (by the Wannier–Mott model)", "band_gap_by_G₀W₀_before_the_exciton_in_eV": 2.57, "is_found_to_have_a_dark_or_weak_lowest_exciton_with_no_bright_line_within_0.4_eV_(counted_as_no_if_its_brightness_isn't_calculated)": false}, "notes_on_the_results": {"notes": ["Band gap by G₀W₀: 2.57 eV, direct, at Γ.", "The bands' curvature at r²SCAN's least direct gap suggests an exciton with a radius of 17 Å, too wide for the equation's k-meshes, so the equation wasn't tried. The Wannier–Mott model stands in, with r²SCAN's masses and an electronic permittivity of 5.89 by perturbation theory. It gives a binding energy of 0.07 eV. The exciton's brightness isn't calculated.", "Optical gap: 2.50 eV, with a numerical error of about 0.08 eV.", "Spin–orbit coupling narrows r²SCAN's gap by 0.07 eV, which isn't included."], "on_the_method": {"caveats": ["The bands' curvature at r²SCAN's least direct gap suggests an exciton with a radius of 17 Å, too wide for the equation's k-meshes, so the equation wasn't tried. The Wannier–Mott model stands in, with r²SCAN's masses and an electronic permittivity of 5.89 by perturbation theory. It gives a binding energy of 0.07 eV."], "uncertainty_of_the_calculation": {"optical gap": "0.08 eV"}}}, "run_times": {"this_calculation": ["G₀W₀@r²SCAN quasiparticle energies with their ground state, 3 runs (20 atoms): from 67 s (9 k-points, 1,539 bands, 100 eV screening cutoff) to 8.9 min (3 k-points, 3,162 bands, 165 eV screening cutoff) on 16 vCPUs (AMD EPYC), summing to 11 min.", "G₀W₀@r²SCAN quasiparticle energies with their ground state, 2 runs (20 atoms): 77 s (15 k-points, 1,539 bands, 100 eV screening cutoff) and 6.2 min (3 k-points, 6,136 bands, 260 eV screening cutoff) on 60 vCPUs (AMD EPYC).", "G₀W₀@r²SCAN quasiparticle energies with their ground state (20 atoms, 3 k-points, 1,539 bands, 100 eV screening cutoff): 1.9 min on 4 vCPUs (Intel Xeon).", "r²SCAN+rVV10 single point with band energies (20 atoms, 36 k-points, bands at 5 k-points): 13 s on 16 vCPUs (AMD EPYC).", "r²SCAN single point (20 atoms, 36 k-points): 30 s on 4 vCPUs (AMD EPYC).", "r²SCAN single point (20 atoms, 80 k-points): 15 s on 16 vCPUs (AMD EPYC).", "r²SCAN single point with band energies, 2 runs (20 atoms): 33 s (36 k-points, bands at 38 k-points) and 61 s (80 k-points, bands at 53 k-points) on 16 vCPUs.", "r²SCAN single point with band energies, 2 runs (20 atoms, 36 k-points): 46 s (bands at 8 k-points) and 62 s (bands at 1 k-point) on 4 vCPUs.", "r²SCAN DFPT permittivity and Born charges with their ground state (20 atoms, 49 k-points, 600-point k-mesh for the field's response in a reduced basis): 25 min on 32 vCPUs (Intel Xeon).", "r²SCAN+SOC single point with band energies (20 atoms, 36 k-points, with a search for the band edges over many further k-points): 48 s on 16 vCPUs (AMD EPYC).", "Together these used 25 vCPU-hours."]}}